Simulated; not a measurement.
{"formula": "Yb2MnS4", "space_group": "Fd-3m", "property": "magnetic moments under pressure", "method": {"name": "r²SCAN, from cells of slightly less and more volume with the shape and atoms relaxed, at 0 K", "program": "dft", "known_error": "In our tests of r²SCAN on three strongly magnetic metals, the net moment's fall with pressure was within 12% of the measured one in two of them, but three times too small in YFe₂, and in 29 crystals whose d ln m/d ln V was 1 or more, another meta-GGA found no magnetic order in half, and typically differed by a factor of two in the rest."}, "notes": ["The values leave out spin–orbit coupling.", "The remaining notes are on the crystal's structure and ground state.", "r²SCAN binds trivalent Yb too weakly, by about 0.6 eV for each Yb atom beyond its usual error, and divalent YbCl₂ by 0.4, in our tests against measurement. It also puts Yb's filled 4f levels too high, which narrows the gap of a compound of divalent Yb or closes it.", "r²SCAN can give a metal moments that are too large, or that the real one lacks, and can choose the wrong order."], "caution": "Some of these results are doubtful; see the notes after them.", "structure": {"origin_choice": 2, "cell": {"a": 10.935}, "sites": [["Yb", "16c", 0, 0, 0], ["Mn", "8b", 0.375, 0.375, 0.375], ["S", "32e", 0.2469, 0.2469, 0.2469]], "relaxed_in": "r²SCAN", "starting_structure": "a calculated one from the Materials Project"}, "values": {"log_moment_slope_with_log_volume": null, "hydrostatic_bulk_modulus_GPa": null}, "ground_state": {"method": "r²SCAN", "program": "dft", "energy_above_hull_meV_per_atom": 54, "magnetic_order": "ferrimagnetic"}, "notes_on_the_results": {"notes": ["Under pressure the cell's shape doesn't follow smoothly, so the numbers that follow may be far off, and don't count as results. With 2% less and more volume (steps of 0.02 in ln V), and the shape and atoms relaxed, in the same magnetic order, the pressure changes by +1.46 and −1.24 GPa, which is a bulk modulus of 67.7 GPa. The integral of the spin density's size, which is 0.91 μB per atom, changes by −0.69% when squeezed and by +0.15% when stretched, so d ln m/d ln V is 0.21. The net moment changes by −0.066 and +0.030 μB per formula unit.", "Its elastic constants didn't settle whether the structure is mechanically stable, and these results are for it with its symmetry kept.", "The remaining notes are on the crystal's structure and ground state.", "In its magnetic order, a distortion strains the crystal by up to 0.3%, which is averaged out in the structure that is given.", "With an open 4f shell on Yb, the crystal may really have a gap: in our tests r²SCAN left none in NaYbS₂, to which HSE06 gave 2.2 eV."]}, "run_times": {"this_property": ["r²SCAN relaxation in a fixed cell, 7 runs (14 atoms, 300 k-points, spin-polarised): from 5.6 min (4 steps) to 10 min (6 steps) on 16 vCPUs (AMD EPYC), summing to 54 min.", "r²SCAN relaxation in a fixed cell (14 atoms, 300 k-points, spin-polarised, 5 steps): 18 min on 32 vCPUs (AMD EPYC).", "r²SCAN relaxation in a fixed cell, with its SCF unconverged (14 atoms, 300 k-points, spin-polarised): 3.5 min on 16 vCPUs (AMD EPYC).", "Together these used 25 vCPU-hours."]}}